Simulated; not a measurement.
{"formula": "Ti11Ir4Zn9", "space_group": "Cmmm", "property": "Bader charges", "method": {"name": "r²SCAN, with Bader's analysis of the density", "program": "our DFT code", "known_error": "In our tests on over 100 crystals, our DFT code's and VASP's mean charges of an element differed by 0.01 e in the median, and by about 0.3 e at most, in perchlorates, where our DFT code's match a calculation with all the electrons."}, "notes": ["Sites are numbered by element in the order of the structure's list, and are given only where an element's atoms differ by 0.05 e or more.", "A Bader charge is not an oxidation state: in a salt it's usually smaller, and in an alloy it also counts how the atoms share the space.", "Our own script averages the atoms' charges, and gives any maximum of the density on a bond between two like atoms of a non-metal or metalloid to those atoms.", "Electrons between the atoms, as in an electride, count as an atom's unless the density has a maximum there.", "The values leave out spin–orbit coupling.", "The remaining notes are on the crystal's structure and ground state.", "r²SCAN can give a metal moments that are too large, or that the real one lacks, and can choose the wrong order."], "structure": {"cell": {"a": 12.93, "b": 19.501, "c": 2.972}, "sites": [["Ti", "2a", 0, 0, 0], ["Ti", "4g", 0.2947, 0, 0], ["Ti", "4i", 0, 0.158, 0], ["Ti", "4i", 0, 0.3653, 0], ["Ti", "8p", 0.2307, 0.1757, 0], ["Ir", "8q", 0.1569, 0.3967, 0.5], ["Zn", "2c", 0.5, 0, 0.5], ["Zn", "8q", 0.1029, 0.2613, 0.5], ["Zn", "8q", 0.1391, 0.071, 0.5]], "relaxed_in": "r²SCAN", "starting_structure": "a calculated one from the Alexandria database"}, "values": {"mean_charges_e": {"Ti": 1.25, "Ir": -1.86, "Zn": -0.7}, "charges_of_unlike_sites_e": {"Ti1": 1.08, "Ti2": 1.46, "Ti3": 0.97, "Ti4": 1.46, "Ti5": 1.21, "Zn1": -0.02, "Zn2": -0.8, "Zn3": -0.77}, "mean_basin_volumes_Å3": {"Ti": 11.3, "Ir": 22.3, "Zn": 17.9}}, "ground_state": {"method": "r²SCAN", "program": "our DFT code", "energy_above_hull_meV_per_atom": 45, "magnetic_order": "ferromagnetic"}, "run_times": {"this_property": ["Our DFT code, r²SCAN single point with Bader charges (24 atoms, 384 k-points, spin-polarised): 4.4 min on 16 vCPUs (Intel Xeon)."]}}